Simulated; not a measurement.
{"material": "amorphous C₅₄Si₂₂N₁₄O₁₀ at 2.592 g/cm³", "nominal_atomic_percent": {"C": 54.0, "N": 14.0, "O": 10.0, "Si": 22.0}, "how_its_cells_were_made": "Learned potentials (NEPs) cooled 6 melts of about 100 atoms (starting temperature 4600 to 5000 K) at 10 to 160 K/ps, at the stated density. Of several coolings of each, the amorphous one of lowest energy was annealed by the learned potential PET-MAD. The amorphous ones were 4 from NEP89. VASP, in r²SCAN+rVV10 without spin, then relaxed each glass's atoms at 0 K. Springs hindered gas molecules from forming while it was hot, and O from bonding to C or H. The density is an input. So fast a quench leaves far more dangling bonds than a real film has, and the composition may really crystallise or unmix.", "cell": "Number 1 of 4. One cell's values scatter about the glass's.", "atoms_in_the_cell": {"C": 54, "N": 14, "O": 10, "Si": 22}, "structure": {"method": "A learned potential's quench, last relaxed in r²SCAN+rVV10 by our DFT code.", "cubic_cell_side_angstrom": 10.13, "positions_angstrom": {"C": [[3.81, 5.25, 8.67], [1.46, 9.39, 7.79], [6.55, 4.61, 6.06], [3.31, 3.86, 8.59], [6.69, 5.39, 3.71], [8.45, 6.74, 3.5], [3.34, 6.22, 3.1], [1.86, 10.01, 9.15], [7.82, 5.34, 8.07], [0.88, 5.38, 8.37], [9.08, 5.88, 0.67], [0.65, 2.47, 5.88], [7.09, 4.22, 1.07], [4.69, 7.97, 2.12], [1.14, 1.41, 6.87], [4.51, 1.41, 1.27], [1.0, 4.11, 7.61], [7.74, 4.5, 6.84], [6.62, 3.04, 1.85], [6.41, 5.21, 8.84], [4.72, 9.05, 1.21], [8.63, 0.33, 3.66], [7.43, 0.88, 3.03], [8.59, 2.96, 5.15], [5.67, 6.35, 3.56], [2.0, 8.12, 7.72], [5.34, 0.09, 1.59], [0.09, 3.59, 6.69], [3.33, 1.89, 10.12], [8.06, 5.24, 1.52], [1.99, 1.92, 7.96], [4.4, 5.78, 3.85], [9.67, 2.09, 5.0], [3.46, 7.4, 2.35], [6.75, 4.33, 4.62], [8.1, 8.11, 3.44], [7.55, 3.18, 4.22], [2.52, 1.17, 9.03], [6.26, 4.42, 10.04], [5.33, 5.1, 6.63], [6.87, 8.57, 2.83], [5.45, 2.58, 1.15], [5.2, 5.31, 8.06], [8.96, 9.11, 3.91], [2.16, 3.34, 7.97], [4.03, 3.05, 9.51], [5.83, 7.58, 2.79], [7.25, 2.38, 3.01], [6.53, 10.0, 2.5], [0.86, 0.06, 6.74], [9.75, 0.99, 4.26], [5.2, 3.42, 0.05], [7.8, 5.68, 2.78], [8.83, 3.79, 6.3]], "N": [[0.84, 4.78, 3.88], [3.27, 3.39, 5.15], [9.77, 8.93, 0.59], [2.02, 8.9, 4.52], [4.26, 8.8, 10.02], [3.84, 0.77, 4.06], [3.86, 0.48, 6.46], [1.73, 7.16, 0.2], [0.4, 1.82, 0.66], [1.85, 4.6, 1.05], [10.01, 6.71, 6.01], [0.82, 7.1, 2.7], [1.99, 9.95, 1.96], [2.08, 2.52, 2.83]], "O": [[7.07, 8.88, 9.8], [5.7, 0.6, 8.54], [5.52, 2.22, 6.16], [4.69, 8.34, 5.28], [8.78, 0.69, 9.15], [8.9, 8.26, 8.09], [6.55, 9.92, 6.21], [2.56, 5.87, 6.01], [7.29, 7.43, 6.09], [5.44, 8.2, 7.78]], "Si": [[3.11, 1.13, 2.58], [8.53, 7.01, 7.07], [5.64, 9.17, 9.07], [3.89, 5.01, 5.49], [2.66, 8.34, 9.45], [5.48, 0.79, 6.95], [2.24, 5.59, 9.71], [0.86, 0.08, 0.63], [6.0, 8.39, 6.26], [8.62, 9.19, 9.43], [0.45, 9.61, 4.96], [10.03, 6.25, 4.3], [2.05, 8.42, 2.83], [3.55, 9.54, 5.14], [9.25, 2.2, 9.68], [0.12, 7.26, 1.0], [4.07, 1.9, 5.38], [1.75, 2.87, 1.17], [1.68, 3.28, 4.39], [1.41, 6.57, 6.95], [1.75, 5.51, 2.58], [9.3, 5.17, 9.19]]}}, "density": {"method": "It's an input.", "g_per_cm3": 2.59}, "pressure": {"method": "The static pressure at that density, in r²SCAN+rVV10 by our DFT code.", "known_error": "It was within 1.5 GPa of VASP's in 19 films. It depends on the quench, and isn't a prediction of a deposited film's stress.", "gpa": -4.9}, "thermal_conductivity": {"method": "Calculated by the harmonic theory of Allen and Feldman, in r²SCAN+rVV10 without spin, by our plane-wave PAW DFT code. That relaxed the cell's atoms again at its volume, to 0.003 eV/Å, and found its force constants by perturbation theory, at 500 eV and the k-point (¼, ¼, ¼). They were interpolated to 4×4×4 wavevectors. The long-ranged forces of the Born charges are left out in this cell, where the filled and empty levels at that k-point, which may be a defect's, lie within 0.5 eV, and the levels there are smeared by 0.05 eV. A mode's diffusivity sums its couplings to the others by the heat flux, and we gave that sum's delta function a Gaussian's standard deviation of 2.2 meV, which is four spacings of the lower half of the modes. The modes have Bose–Einstein statistics, and the structure is frozen at every temperature. Anharmonicity, the long free paths of sound waves, any electrons' heat and a film's interfaces are left out.", "known_error": "It failed its check, and can read far too low. For 17 films of silicon nitride, silicon and carbon at room temperature, it gave a median 0.7 of the measured value, and 0.4 to 1.0 for eight in ten. It told them apart no better than one constant does. Hydrogenated silicon came out at a third of the measured value, and a bulk diamond-like carbon at under a tenth. Three carbon films read 0.8 to 1.5 at room temperature, and 0.4 to 0.9 at 100 K.", "cautions": ["Some of these results are doubtful; see the notes after them."], "at_300_k_w_per_m_k": 1.33, "along_x_y_and_z_at_300_k_w_per_m_k": [1.4, 1.27, 1.32], "by_temperature_w_per_m_k": {"100 K": 0.434, "150 K": 0.734, "200 K": 0.983, "250 K": 1.18, "300 K": 1.33, "400 K": 1.54, "500 K": 1.67, "600 K": 1.76}, "notes_on_the_results": {"cautions": ["In this cell, halving or doubling the Gaussian changes the value at 100 K by 13%."]}}, "notes_on_the_results": {"remarks": ["2 of the 6 melts ended with crystallites or stacked layers, and are left out."]}, "run_times": ["r²SCAN+rVV10 relaxation, perturbation theory and Allen–Feldman sums in our DFT code (100 atoms): 414 s on 16 vCPUs (AMD EPYC)."]}